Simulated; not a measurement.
{"formula": "NaAg3Br4", "space_group": "I-42m", "property": "refractive index and optical absorption", "method": {"name": "r²SCAN+rVV10 by independent particles, moved to HSE06's gap, without excitons, local fields, phonons or spin–orbit coupling", "program": "dft", "known_error": "In our tests on 54 crystals with direct gaps over 1.2 eV, it missed the refractive index measured below the gap by 3% on average, while Abbe numbers were about a quarter too high, and absorption near the edge was often only half the measured."}, "notes": ["The onsets share the error of HSE06's gap. In our tests on 80 compounds of Cu or Ag, HSE06 missed the measured gap by 0.35 eV on average, and was usually too narrow.", "The remaining notes are on the crystal's structure and ground state.", "r²SCAN+rVV10 puts Cu's and Ag's filled d levels too high, so such a compound's gap is typically 1 to 2 eV too narrow, and can close."], "structure": {"cell": {"a": 6.29, "c": 12.408}, "sites": [["Na", "2a", 0, 0, 0], ["Ag", "2b", 0, 0, 0.5], ["Ag", "4d", 0, 0.5, 0.25], ["Br", "8i", 0.2427, 0.2427, 0.3714]], "relaxed_in": "r²SCAN+rVV10", "starting_structure": "a calculated one from the Alexandria database"}, "values": {"refractive_index_at_long_wavelengths": 1.85, "electronic_permittivity": 3.42, "refractive_index_at_589_nm": 1.91, "birefringence_at_long_wavelengths": 0.005, "birefringence_at_589_nm": 0.005, "abbe_number": 16, "onset_of_direct_absorption_at_1_per_μm_eV": 3.0, "onset_above_band_gap_eV": 0.03, "onset_of_direct_absorption_at_10_per_μm_eV": 4.62, "direct_absorption_at_589_nm_per_μm": 0, "efficiency_of_an_ideal_solar_cell_0.5_μm_thick_by_direct_absorption_percent": 4.6}, "ground_state": {"method": "r²SCAN+rVV10", "program": "dft", "energy_above_hull_meV_per_atom": 94, "magnetic_order": "none"}, "notes_on_the_results": {"notes": ["Every transition is moved up by 0.96 eV, which makes the least direct gap 2.96 eV, as in HSE06. That is also its band gap.", "The transition across r²SCAN+rVV10's least direct gap, at Γ, is allowed: its Kane energy 2|p|²/m is 3.33 eV, as a mean over polarisations. That is summed over the 3 transitions within about 0.03 eV of the lowest.", "The polarisations' onsets lie close together: their spread, from where one reaches 1 per μm to where all do, is 0.03 eV.", "Up to 10 eV, the mean ε₂, smoothed by 0.1 eV, has peaks of 1.8 at 5.4 eV and 6.1 at 9.7 eV.", "Sunlight (AM1.5G) offers 2.1 mA/cm² above the band gap of 2.96 eV, of which a film 500 nm thick on a mirror, with no reflection at its front, absorbs 1.9. With only the radiative loss of a perfect absorber with that gap, a film's efficiency would be 4.6%."]}, "run_times": {"this_property": ["HSE06 single point with band energies (8 atoms, 75 k-points, bands at 4 k-points): 31 s on 16 vCPUs (Intel Xeon).", "r²SCAN+rVV10 single point with independent-particle optics (8 atoms, 75 k-points, 91 bands, k·p interpolation between the k-points): 44 s on 4 vCPUs (Intel Xeon).", "r²SCAN+rVV10 single point with independent-particle optics (8 atoms, 75 k-points, 1 k-point for the optics, 16 empty bands): 33 s on 4 vCPUs (Intel Xeon).", "Together these used 13 vCPU-minutes."]}}